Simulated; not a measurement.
{"formula": "SrLaAgTeSe2", "space_group": "Cmcm", "property": "orbital make-up of the electronic states", "method": {"name": "r²SCAN+rVV10, with Löwdin's projections of the states", "program": "our DFT code", "known_error": "In our tests on 61 crystals, our DFT code and VASP agreed within 0.05 eV on a centre and 1 point on a share nine times in ten, but another choice of orbitals often changes a share by 10 to 60% of itself, and typically moves a centre by 0.1 eV, or by 0.3 for an early metal's d and 0.7 for a metal's p."}, "notes": ["Our DFT code projects the states on free atoms' orbitals, made orthogonal by Löwdin's method, and our own script averages over energy, so counts and shares are approximate.", "A shell's centre is the mean energy of the middle 80% of its filled states, over all its element's atoms, and its marks are the means around their 10% and 90% points. Its count includes its share of the bonds, so a formally empty shell has one too.", "Energies are from the valence-band top, and states are counted down to −12 eV, or −17 for La 5d, Te 5s, Te 5p and Se 4p. A shell may have gaps between its marks, so its centre is a mean and needn't be a level. Weight in a distant band can pull a mark far out, and the centre too.", "The shares of the highest filled and the lowest empty state are means over any states that are degenerate with them. Those within 0.3 eV can differ, since a flatter band nearby can outweigh that state.", "The rest of the states lies in shells that aren't named, such as most elements' outer s, or in no orbital, as between the atoms. Most metals' empty p shells aren't projected on, so their neighbours' counts and shares take in part of that weight.", "The empty d shell of Sr is projected on for the shares, and not for the counts.", "The d shells of Sr and La are wide enough to take in part of the neighbours' states, so their weight in the filled states can be too high.", "The f shell of La is empty in the free atom, so its count is mixed in from other states, and its weight in the filled states depends much on the projection.", "r²SCAN puts the empty f levels of La too low, so their share of the lowest empty states can be too high.", "These states are calculated without spin–orbit coupling, which would split Se 4p and Te 5p.", "The remaining notes are on the crystal's structure and ground state.", "r²SCAN+rVV10 puts Cu's and Ag's filled d levels too high, so such a compound's gap is typically 0.6 to 1.1 eV too narrow, and can close.", "With spin–orbit coupling a gap in r²SCAN+rVV10 is usually too narrow, so it needn't be nearer the real one than the gap without."], "values": {"filled_shells": {"Ag 4d": {"electrons_per_atom": 9.8, "centre_eV": -4.09, "lower_mark_eV": -4.5, "upper_mark_eV": -2.0}, "La 5d": {"electrons_per_atom": 1.9, "centre_eV": null, "lower_mark_eV": null, "upper_mark_eV": -1.0}, "La 4f": {"electrons_per_atom": 0.2, "centre_eV": -1.24, "lower_mark_eV": -3.2, "upper_mark_eV": -0.4}, "Te 5s": {"electrons_per_atom": 1.8, "centre_eV": -10.59, "lower_mark_eV": -10.8, "upper_mark_eV": -8.9}, "Te 5p": {"electrons_per_atom": 4.9, "centre_eV": -2.01, "lower_mark_eV": -4.3, "upper_mark_eV": -0.5}, "Se 4p": {"electrons_per_atom": 4.9, "centre_eV": -2.06, "lower_mark_eV": -3.9, "upper_mark_eV": -0.9}}, "shares_within_0.3_eV_of_the_valence_band_top_percent": {"Te 5p": 50, "Se 4p": 25, "Ag 4d": 13, "La 4f": 4, "Sr 4d": 4, "La 5d": 2, "the rest": 2}, "shares_within_0.3_eV_of_the_conduction_band_bottom_percent": {"La 5d": 59, "Sr 4d": 24, "Se 4p": 5, "La 4f": 3, "Ag 4d": 2, "Te 5p": 1, "the rest": 6}, "shares_of_the_highest_filled_state_percent": {"Te 5p": 57, "Se 4p": 21, "Ag 4d": 12, "La 4f": 5, "Sr 4d": 4, "the rest": 1}, "shares_of_the_lowest_empty_state_percent": {"La 5d": 60, "Sr 4d": 26, "Se 4p": 4, "Ag 4d": 3, "Te 5p": 1, "the rest": 6}}, "structure": {"cell": {"a": 4.311, "b": 14.296, "c": 11.625}, "sites": [["Ag", "4c", 0, 0.4795, 0.25], ["Sr", "4c", 0, 0.7777, 0.25], ["La", "4a", 0, 0, 0], ["Te", "4c", 0, 0.1026, 0.25], ["Se", "8f", 0, 0.3639, 0.0729]], "relaxed_in": "r²SCAN+rVV10", "starting_structure": "a calculated one from the Open Quantum Materials Database"}, "ground_state": {"method": "r²SCAN+rVV10", "program": "our DFT code", "energy_above_hull_meV_per_atom": 76, "magnetic_order": "none"}, "notes_on_the_results": {"notes": ["Part of La 5d lies far down, among the s bands, which pull its lower mark down to −10.0 eV, and can pull its centre too, which comes out at −2.87 eV, so neither is given as a value."]}, "run_times": {"this_property": ["Our DFT code, r²SCAN+rVV10 single point with density of states, 2 runs (12 atoms, 108 k-points, 980-point k-mesh for the density of states): 41 to 60 s each on 16 vCPUs (AMD EPYC).", "Of these, the runs added for the analysis of the shells (methods run: r²SCAN+rVV10) used 11 vCPU-minutes.", "Of these, the runs added for the analysis of the band edges (methods run: r²SCAN+rVV10) used 16 vCPU-minutes.", "A calculation may also rest on runs that weren't added for it."]}}